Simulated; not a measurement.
{"formula": "CuI2Br4", "space_group": "P1", "property": "band gap", "method": {"name": "HSE06, without phonons or spin–orbit coupling", "program": "dft", "known_error": "We have no test on such magnets, and in our tests on 44 magnetic insulators of 3d metals HSE06 missed the measured gap by 0.7 eV on average."}, "notes": ["Whether the gap is direct is judged in the zone of the magnetic cell, which is twice as large as the crystal's primitive cell and folds its bands.", "HSE06 can hold up moments and open a false gap in a compound of more than divalent copper that is really a metal.", "HSE06 with spin–orbit coupling isn't set up here for magnets.", "Spin–orbit coupling, which is left out, may change this gap.", "The remaining notes are on the crystal's structure and ground state.", "r²SCAN+rVV10 can choose the wrong magnetic order, or give one to a crystal that really has none."], "caution": "The crystal's structure or ground state is in some doubt; see the notes after the results.", "values": {"band_gap_eV": 0.93, "gap_type": "indirect", "least_direct_gap_eV": 1.11, "band_gap_with_spin_orbit_eV": null, "sizes_of_the_largest_moments_within_atomic_spheres_μB": {"Cu": 0.44}}, "structure": {"cell": {"a": 5.716, "b": 7.012, "c": 6.735, "alpha": 72.1, "beta": 98.24, "gamma": 63.86}, "sites": [["Cu", "1a", 0, 0, 0], ["I", "1a", 0.1189, 0.6202, 0.9268], ["I", "1a", 0.4648, 0.3192, 0.5931], ["Br", "1a", 0.2776, 0.9666, 0.7706], ["Br", "1a", 0.6087, 0.6141, 0.4336], ["Br", "1a", 0.7791, -0.035, 0.2605], ["Br", "1a", 0.9593, 0.3255, 0.0957]], "relaxed_in": "r²SCAN+rVV10", "starting_structure": "a calculated one from the Alexandria database"}, "ground_state": {"method": "r²SCAN+rVV10", "program": "dft", "energy_above_hull_meV_per_atom": 78, "band_gap_eV": 0.14, "band_gap_with_spin_orbit_eV": 0.0, "magnetic_order": "antiferromagnetic"}, "notes_on_the_results": {"notes": ["The remaining notes are on the crystal's structure and ground state.", "The crystal's relaxation moved far from the starting structure."]}, "run_times": {"this_property": ["HSE06 single point with band energies, 3 runs (14 atoms, 18 k-points, spin-polarised): from 2.6 min (bands at 14 k-points) to 3.2 min (bands at 12 k-points) on 16 vCPUs (Intel Xeon), summing to 8.6 min.", "PBEsol+U single point (14 atoms, 8 k-points, spin-polarised): 11 s on 4 vCPUs (Intel Xeon).", "HSE06 single point (14 atoms, 18 k-points, spin-polarised): 96 s on 16 vCPUs (Intel Xeon).", "Together these used 2.7 vCPU-hours."]}}